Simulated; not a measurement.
{"formula": "YScO2Se", "space_group": "P2_1/m", "property": "Bader charges", "method": {"name": "r²SCAN, with Bader's analysis of the density", "program": "our DFT code", "known_error": "In our tests on over 100 crystals, our DFT code's and VASP's mean charges of an element differed by 0.01 e in the median, and by about 0.3 e at most, in perchlorates, where our DFT code's match a calculation with all the electrons."}, "notes": ["A Bader charge is not an oxidation state: in a salt it's usually smaller, and in an alloy it also counts how the atoms share the space.", "Our own script averages the atoms' charges, and gives any maximum of the density on a bond between two like atoms of a non-metal or metalloid to those atoms.", "The remaining notes are on the crystal's structure and ground state.", "The gap in r²SCAN is typically 20 to 30% too narrow, by our tests."], "structure": {"cell": {"a": 6.378, "b": 3.935, "c": 7.322, "beta": 110.66}, "sites": [["Y", "2e", 0.1879, 0.25, 0.4343], ["Sc", "2e", 0.1562, 0.25, 0.9269], ["O", "2e", 0.9691, 0.25, 0.1038], ["O", "2e", 0.9861, 0.25, 0.6333], ["Se", "2e", 0.5328, 0.25, 0.2551]], "relaxed_in": "r²SCAN", "starting_structure": "a calculated one from the Alexandria database"}, "values": {"mean_charges_e": {"Y": 2.15, "Sc": 2.03, "O": -1.39, "Se": -1.4}, "mean_basin_volumes_Å3": {"Y": 13.4, "Sc": 9.8, "O": 13.5, "Se": 36.0}}, "ground_state": {"method": "r²SCAN", "program": "our DFT code", "energy_above_hull_meV_per_atom": 5, "magnetic_order": "none"}, "run_times": {"this_property": ["Our DFT code, r²SCAN single point with Bader charges (10 atoms, 210 k-points): 19 s on 4 vCPUs (AMD EPYC)."]}}